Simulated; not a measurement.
{"formula": "SrNi(CN)4·5H2O", "space_group": "C2/m", "property": "spin–orbit splittings at the band edges", "method": {"name": "r²SCAN with spin–orbit coupling", "program": "dft", "known_error": "In our tests on 11 semiconductors with no atom heavier than tellurium, r²SCAN's split-off energies were typically 5% under the measured ones (in Carrier and Wei, arXiv:cond-mat/0403409), while its gaps are usually too narrow, and its spin splittings have had only one test against measurement (Sakano et al., arXiv:1205.3005)."}, "notes": ["The bands, and so the gap, were made self-consistent with spin–orbit coupling, with no atom moved.", "The crystal has an inversion, which with time reversal keeps every level twofold, so no band's spins are split.", "Coordinates of k are in the reciprocal axes of the conventional cell.", "The remaining notes are on the crystal's structure and ground state.", "The gap in r²SCAN+rVV10 is typically 20 to 30% too narrow, by our tests."], "values": {"r²SCAN_gap_without_the_coupling_eV": 2.15, "r²SCAN_gap_with_the_coupling_eV": 2.14, "valence_top_at": "Γ", "conduction_bottom_at": "zone-boundary point k = (0, 1, 0)", "valence_spin_splitting_meV": 0, "valence_spin_splitting_coefficient_α_eV_Å": 0, "conduction_spin_splitting_meV": 0, "conduction_spin_splitting_coefficient_α_eV_Å": 0}, "structure": {"cell": {"a": 10.314, "b": 15.148, "c": 6.833, "beta": 97.12}, "sites": [["Sr", "4g", 0, 0.3716, 0], ["Ni", "2a", 0, 0, 0], ["Ni", "2c", 0, 0, 0.5], ["C", "4g", 0, 0.1208, 0], ["C", "4h", 0, 0.121, 0.5], ["C", "4i", 0.1733, 0, 0.9656], ["C", "4i", 0.173, 0, 0.4743], ["O", "4i", 0.4934, 0, 0.2515], ["O", "8j", 0.1533, 0.3193, 0.3156], ["O", "8j", 0.188, 0.3232, 0.802], ["N", "4g", 0, 0.1975, 0], ["N", "4h", 0, 0.1978, 0.5], ["N", "4i", 0.2845, 0, 0.9509], ["N", "4i", 0.2849, 0, 0.4654], ["H", "4i", 0.4165, 0, 0.3229], ["H", "4i", 0.4297, 0, 0.6495], ["H", "8j", 0.1024, 0.2789, 0.3889], ["H", "8j", 0.1901, 0.3619, 0.4125], ["H", "8j", 0.2157, 0.2641, 0.7692], ["H", "8j", 0.2307, 0.1465, 0.1574]], "relaxed_in": "r²SCAN+rVV10", "starting_structure": "a calculated one from the Open Quantum Materials Database"}, "ground_state": {"method": "r²SCAN+rVV10", "program": "dft", "energy_above_hull_meV_per_atom": 178, "magnetic_order": "none"}, "notes_on_the_results": {"notes": ["Without the coupling, neither edge is a threefold level that lies clear of the other bands, so no split-off energy is given."]}, "run_times": {"this_property": ["r²SCAN single point, 2 runs (50 atoms): 7 s (24 k-points) and 15 s (80 k-points) on 16 vCPUs (AMD EPYC).", "r²SCAN single point with band energies, 2 runs (50 atoms, 24 k-points): 9 s (bands at 10 k-points) and 18 s (bands at 50 k-points) on 16 vCPUs (AMD EPYC).", "r²SCAN+SOC single point with band energies (50 atoms, 24 k-points, with a search for the band edges over many further k-points): 37 s on 16 vCPUs (AMD EPYC).", "Together these used 23 vCPU-minutes."]}}